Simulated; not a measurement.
{"material": "amorphous Si₂N₂O", "defect": "C in place of O", "method": "These results are calculated by density functional theory, in the hybrid HSE06 unless a key names another functional. The film is modelled by 6 periodic cells, with no surface, which were chosen from 32 for a low energy, a wide gap and few dangling bonds. First the learned potential PET-MAD-S 1.6 quenched 1 from the melt at about 60 K/ps, with springs to keep hot anions from pairing; learned NEP potentials quenched 5 from the melt at about 4 K/ps and a chosen density, with springs against gas molecules, and the learned PET-MAD-S 1.6 annealed those. r²SCAN then aged each by keeping whichever of over 100 local disturbances lowered it, and r²SCAN+rVV10 relaxed it to zero stress. Plain r²SCAN then relaxed its atoms once more. Each site is a random O atom of a cell. The film only relaxes about the defect, and isn't melted or annealed with it, so an impurity that was there during growth may be bonded otherwise. Our plane-wave PAW DFT code relaxed each charge at fixed volume and spin, first in r²SCAN (500 eV) from distorted starts and from the neighbouring charges' structures, and then in HSE06 (450 eV) from the best of those, at the k-point (¼, ¼, ¼), with Γ too for the band edges. Spin–orbit coupling and zero-point motion are left out. Charged cells have Kumagai and Oba's correction, and vertical levels that of Gake et al., both in our own code, with the film's dielectric constants from perturbation theory in r²SCAN, at Γ in one to three of its cells.", "known_error": "In our tests, mostly on vacancies, H and main-group guests in oxides and nitrides, a site's thermodynamic level in HSE06 moved by 0.05 eV in VASP at the same structures (root mean square), by 0.2 in a cell four times as large, and by 0.2 with 60% more starts, which moved a mean of six sites by 0.1. Most hardly moved, and a few by 1 eV or more. Those starts moved HSE06's vertical levels by 0.4 eV, and formation energies in both HSE06 and r²SCAN by 0.2, apart from two sites in Si₃N₄. Where we compared them, HSE06's gaps of such cells lay from about 1.5 eV under measured ones (SiO₂ and AlN) to about 1 over (Nb₂O₅), so whether a level near an edge is in a real film's gap isn't settled.", "check_against_measurements": "We found no measured level of an identified defect in an amorphous nitride. In HSE06, eleven vertical levels in amorphous oxides were 0.9 eV from measured absorption, photoemission and detrapping energies (root mean square), which misses our bar of 0.6, though an absorption also has the attraction that these leave out. The error in a change was 1.2 eV, against 2.1 for predicting none. HSE06's thermodynamic levels in two silicate glasses failed against redox potentials in melts: under 80% of pairs were in order, and changes were worse than predicting none. A melt compensates each charge and these cells don't, and the errors follow the defect's charge, by about 1 eV for each unit.", "definitions": "A level is the Fermi level at which two relaxed charges are equal in energy, whatever barrier lies between them. A vertical level keeps the atoms of its first charge, and has no attraction between electron and hole. Each method's edges are its own highest filled and lowest empty levels of the same cell with nothing added. They can be tail states, and they and the film's own traps can lie on the miscoordinated atoms that a fast quench leaves. U is the level at which a charge gains an electron less that at which it loses one. It is given only at sites where every carrier is on or beside the defect, so its mean needn't be the difference of the mean levels. A carrier counts as spread if under about half of it lies in a sphere of 15 atoms' volume. So small a cell can't hold a shallow, hydrogen-like state. A state with no unpaired electron is spin-restricted. Each method has its own state of each charge, which is the lowest that it found, except that one with a spread carrier has to be 0.7 eV lower to count, and one with a carrier trapped elsewhere 0.5 eV. Charges that weren't tried can be lower, as the film itself can trap further carriers. A bond is any contact within 0.45 Å of the covalent radii's sum that no third atom bridges at over 80°. Formation energies have the Fermi level at the method's own valence edge, and exchange atoms with graphite and O₂ molecules. They leave out what the glass itself gained, where undoing the defect shows a gain. An atom's spin or share is that in its Voronoi cell.", "charges_tried": ["+2", "+1", "0", "−1", "−2"], "site": "3 of 6", "place_angstrom": [3.84, 0.51, 9.84], "bonds_of_the_O_that_was_there_in_r2scan": "Si at 1.62, Si at 1.63 Å", "the_host_cells_atoms_by_number_of_bonds_in_r2scan": {"N": {"2": 1, "3": 42, "4": 1}, "O": {"2": 22}, "Si": {"4": 44}}, "structure_before_relaxing_made_from_the_r2scan_host": {"lattice_angstrom": [[10.882, 0.043, 0.028], [0.043, 10.531, -0.112], [0.028, -0.112, 10.928]], "positions_angstrom": {"N1": [3.54, 1.75, 7.59], "N2": [4.37, 1.35, 4.31], "N3": [6.91, 5.54, 5.62], "N4": [8.77, 7.48, 9.7], "N5": [7.25, 0.51, 3.97], "N6": [9.35, 7.92, 1.51], "N7": [2.83, 6.59, 3.69], "N8": [6.58, 8.0, 3.61], "N9": [4.87, 3.47, 5.88], "N10": [1.33, 0.74, 10.61], "N11": [2.66, 8.43, 6.0], "N12": [3.5, 10.51, 1.54], "N13": [9.22, 5.3, 0.28], "N14": [0.47, 10.29, 5.78], "N15": [8.69, 10.05, 10.65], "N16": [6.85, 6.48, 1.31], "N17": [10.92, 7.11, 3.71], "N18": [3.89, 5.09, 1.37], "N19": [2.04, 6.16, 10.32], "N20": [1.95, 9.88, 8.11], "N21": [6.34, 1.31, 6.62], "N22": [5.47, 5.63, 9.98], "N23": [1.88, 7.98, 1.6], "N24": [10.77, 5.55, 8.6], "N25": [2.93, 4.0, 3.85], "N26": [4.69, 7.68, 1.34], "N27": [8.09, 1.67, 8.77], "N28": [4.8, 7.43, 5.56], "N29": [6.72, 2.89, 4.08], "N30": [7.58, 9.65, 8.17], "N31": [2.05, 2.85, 5.73], "N32": [10.25, -0.04, 8.55], "N33": [5.35, 5.42, 3.75], "N34": [8.02, 5.11, 8.52], "N35": [9.54, 5.86, 6.01], "N36": [0.86, 2.49, 1.92], "N37": [0.3, 8.65, 10.29], "N38": [3.69, 9.12, 3.49], "N39": [1.55, 3.73, 10.6], "N40": [7.3, 3.44, 10.73], "N41": [10.88, 4.27, 4.09], "N42": [4.73, 9.72, 7.41], "N43": [5.84, 3.13, 8.7], "N44": [8.96, 3.05, 2.29], "O45": [6.29, 0.71, 10.39], "O46": [0.34, 7.77, 7.07], "O47": [1.95, 0.72, 3.89], "O48": [6.03, 8.27, 9.91], "O49": [2.86, 8.91, 10.51], "O50": [10.34, 1.63, 4.09], "O51": [3.95, 7.26, 8.25], "O52": [1.28, 5.48, 6.0], "O53": [9.19, 1.22, 6.46], "O54": [0.64, 2.01, 7.7], "O55": [7.22, 1.41, 1.57], "O56": [8.78, 5.78, 3.1], "O57": [8.95, 8.87, 4.18], "O58": [8.04, 3.49, 6.53], "O59": [10.03, 2.57, 10.71], "O60": [1.28, 5.42, 1.89], "O61": [6.84, 9.31, 5.75], "O62": [6.55, 7.17, 7.9], "O63": [6.74, 9.43, 1.44], "O64": [0.08, 9.72, 2.98], "O65": [2.2, 4.15, 8.12], "Si66": [9.97, 5.73, 4.25], "Si67": [1.35, 4.88, 9.32], "Si68": [1.69, 7.78, 10.83], "Si69": [1.44, 6.79, 2.74], "Si70": [4.1, 8.18, 6.9], "Si71": [7.39, 8.16, 8.93], "Si72": [6.05, 1.45, 4.75], "Si73": [6.26, 7.97, 1.94], "Si74": [8.14, 5.13, 6.73], "Si75": [8.88, 3.58, 0.58], "Si76": [2.27, 5.05, 0.65], "Si77": [10.57, 2.9, 3.01], "Si78": [2.83, 0.15, 0.1], "Si79": [5.19, 6.1, 0.76], "Si80": [2.08, 2.7, 7.38], "Si81": [3.43, 8.73, 1.81], "Si82": [6.05, 4.27, 4.82], "Si83": [6.04, 6.73, 4.68], "Si84": [7.97, 2.02, 7.12], "Si85": [0.76, 10.09, 9.39], "Si86": [3.78, 5.25, 3.12], "Si87": [1.28, 9.05, 6.69], "Si88": [0.08, 6.16, 6.92], "Si89": [3.43, 7.88, 4.6], "Si90": [3.47, 0.17, 8.29], "Si91": [5.33, 7.04, 9.05], "Si92": [7.73, 2.02, 2.98], "Si93": [10.62, 0.82, 7.11], "Si94": [6.78, 2.12, 9.77], "Si95": [1.5, 4.24, 4.89], "Si96": [6.36, 10.09, 7.05], "Si97": [6.67, 4.49, 9.46], "Si98": [7.17, 0.12, 0.64], "Si99": [3.39, 0.25, 3.37], "Si100": [0.43, 0.3, 4.22], "Si101": [3.54, 2.79, 4.89], "Si102": [10.03, 8.44, 3.06], "Si103": [8.55, 6.32, 1.54], "Si104": [0.7, 2.42, 0.31], "Si105": [5.05, 2.54, 7.3], "Si106": [9.27, 5.8, 9.52], "Si107": [8.68, 0.1, 9.11], "Si108": [9.56, 8.53, 10.86], "Si109": [7.42, 9.37, 4.25], "C110": [3.84, 0.51, 9.84]}}, "gap_in_hse06_ev": 4.23, "gap_in_r2scan_ev": 3.28, "levels": [{"charges": "+2/+1", "above_valence_edge_in_hse06_ev": -0.32, "below_conduction_edge_in_hse06_ev": 4.56, "above_valence_edge_in_r2scan_ev": -1.01, "notes_on_hse06": ["Here it lies below the valence edge, so charge +2 is at best metastable."]}, {"charges": "+1/0", "above_valence_edge_in_hse06_ev": 0.57, "below_conduction_edge_in_hse06_ev": 3.66, "above_valence_edge_in_r2scan_ev": -0.2}, {"charges": "0/−1", "above_valence_edge_in_hse06_ev": 1.41, "below_conduction_edge_in_hse06_ev": 2.82, "above_valence_edge_in_r2scan_ev": 0.74}, {"charges": "−1/−2", "above_valence_edge_in_hse06_ev": 2.58, "below_conduction_edge_in_hse06_ev": 1.66, "above_valence_edge_in_r2scan_ev": 1.98}], "vertical_levels": [{"from_charge": "+2", "to_charge": "+1", "above_valence_edge_in_hse06_ev": 1.92, "below_conduction_edge_in_hse06_ev": 2.31}, {"from_charge": "+1", "to_charge": "0", "above_valence_edge_in_hse06_ev": 1.92, "below_conduction_edge_in_hse06_ev": 2.32}, {"from_charge": "0", "to_charge": "−1", "above_valence_edge_in_hse06_ev": 2.97, "below_conduction_edge_in_hse06_ev": 1.27}, {"from_charge": "−1", "to_charge": "−2", "above_valence_edge_in_hse06_ev": 3.69, "below_conduction_edge_in_hse06_ev": 0.54}, {"from_charge": "−2", "to_charge": "−1", "above_valence_edge_in_hse06_ev": 1.52, "below_conduction_edge_in_hse06_ev": 2.72}], "u_by_charge_in_hse06_ev": {"+1": 0.9, "0": 0.84, "−1": 1.16}, "states_in_hse06": [{"charge": "+2", "unpaired_electrons": 0, "carriers": "on or beside the defect", "formation_energy_in_r2scan_ev": 9.63, "correction_included_in_hse06_ev": 1.07, "bonds_of_the_added_C": "O at 1.33, Si at 1.97, Si at 2.06 Å", "new_bonds_between_anions": ["O49–C110 at 1.33 Å"], "other_minima": [{"uncorrected_energy_over_this_in_hse06_ev": -0.05, "unpaired_electrons": 2, "carriers": "some trapped elsewhere in the film"}, {"uncorrected_energy_over_this_in_hse06_ev": 0.69, "unpaired_electrons": 0}], "unpaired_electrons_tried_in_either_method": [0, 2], "starts": {"HSE06": 3, "r²SCAN": 17}, "largest_force_ev_per_angstrom": 0.037, "relaxed_positions_of_atoms_that_moved_over_0.15_angstrom": {"N1": [3.54, 1.73, 7.79], "N10": [1.19, 0.87, 10.43], "N12": [3.23, 10.57, 1.83], "N35": [9.57, 5.71, 5.92], "N36": [1.05, 2.16, 1.66], "N41": [11.0, 4.17, 3.94], "N44": [9.1, 2.95, 2.21], "O47": [1.96, 0.67, 4.17], "O49": [2.97, 9.11, 10.43], "O50": [10.43, 1.54, 3.96], "O59": [9.97, 2.71, 10.62], "Si77": [10.71, 2.77, 2.91], "Si78": [2.18, 0.9, 0.92], "Si99": [3.38, 0.17, 3.65], "Si104": [0.62, 2.57, 0.02], "C110": [3.18, -0.14, 10.3]}}, {"charge": "+1", "unpaired_electrons": 1, "carriers": "on or beside the defect", "lowest_of_the_charges_tried_at_fermi_levels": "below 0.57 eV", "formation_energy_in_r2scan_ev": 8.62, "correction_included_in_hse06_ev": 0.27, "bonds_of_the_added_C": "N at 1.56, Si at 1.73, Si at 1.85 Å", "new_bonds_between_anions": ["N10–C110 at 1.56 Å"], "atoms_with_most_spin": [{"atom": "C110", "spin": 0.77}], "other_minima": [{"uncorrected_energy_over_this_in_hse06_ev": 0.18, "unpaired_electrons": 3, "carriers": "some trapped elsewhere in the film"}, {"uncorrected_energy_over_this_in_hse06_ev": 0.22, "unpaired_electrons": 1}], "unpaired_electrons_tried_in_either_method": [1, 3], "starts": {"HSE06": 3, "r²SCAN": 14}, "largest_force_ev_per_angstrom": 0.031, "relaxed_positions_of_atoms_that_moved_over_0.15_angstrom": {"N10": [1.54, 0.82, 10.42], "N12": [3.57, 10.41, 1.72], "N38": [3.68, 9.05, 3.65], "Si78": [2.91, 0.06, 0.34], "Si81": [3.46, 8.63, 2.0], "Si90": [3.32, 0.24, 8.21], "Si99": [3.4, 0.18, 3.53], "C110": [3.0, 0.97, 9.88]}}, {"charge": "0", "unpaired_electrons": 2, "carriers": "on or beside the defect", "lowest_of_the_charges_tried_at_fermi_levels": "above 0.57 eV and below 1.41 eV", "formation_energy_in_r2scan_ev": 8.42, "bonds_of_the_added_C": "Si at 1.76, Si at 1.79 Å", "atoms_with_most_spin": [{"atom": "C110", "spin": 1.57}], "other_minima": [{"uncorrected_energy_over_this_in_hse06_ev": 0.28, "unpaired_electrons": 0}], "unpaired_electrons_tried_in_either_method": [0, 2], "starts": {"HSE06": 2, "r²SCAN": 22}, "largest_force_ev_per_angstrom": 0.017, "relaxed_positions_of_atoms_that_moved_over_0.15_angstrom": {"C110": [3.94, 0.61, 9.89]}}, {"charge": "−1", "unpaired_electrons": 1, "carriers": "on or beside the defect", "lowest_of_the_charges_tried_at_fermi_levels": "above 1.41 eV and below 2.58 eV", "formation_energy_in_r2scan_ev": 9.17, "correction_included_in_hse06_ev": 0.22, "bonds_of_the_added_C": "Si at 1.85, Si at 1.88, Si at 2.22 Å", "atoms_with_most_spin": [{"atom": "C110", "spin": 0.82}], "unpaired_electrons_tried_in_either_method": [1], "starts": {"HSE06": 1, "r²SCAN": 17}, "largest_force_ev_per_angstrom": 0.038, "relaxed_positions_of_atoms_that_moved_over_0.15_angstrom": {"N5": [7.14, 0.41, 4.03], "N10": [1.49, 0.85, 10.57], "N15": [8.76, 9.87, 10.59], "N27": [7.75, 1.5, 8.92], "N29": [6.87, 2.79, 4.11], "N40": [7.16, 3.34, 10.75], "O45": [6.57, 0.86, 11.24], "O49": [2.98, 9.04, 10.49], "O50": [10.07, 1.63, 4.0], "O53": [9.09, 1.26, 6.65], "O55": [8.51, 0.74, 2.02], "O63": [6.92, 9.31, 1.58], "Si68": [1.82, 7.87, 10.79], "Si78": [3.06, 0.31, 0.09], "Si84": [7.81, 2.01, 7.3], "Si92": [8.09, 1.81, 3.21], "Si94": [6.33, 1.89, 9.96], "Si98": [7.61, -0.01, 0.95], "Si108": [9.68, 8.43, 10.78], "C110": [4.39, 0.83, 9.87]}}, {"charge": "−2", "unpaired_electrons": 0, "lowest_of_the_charges_tried_at_fermi_levels": "above 2.58 eV", "formation_energy_in_r2scan_ev": 11.14, "correction_included_in_hse06_ev": 0.97, "bonds_of_the_added_C": "Si at 1.78, Si at 1.83, Si at 2.00 Å", "unpaired_electrons_tried_in_either_method": [0], "starts": {"HSE06": 1, "r²SCAN": 8}, "largest_force_ev_per_angstrom": 0.021, "relaxed_positions_of_atoms_that_moved_over_0.15_angstrom": {"N1": [3.51, 1.77, 7.44], "N5": [7.1, 0.4, 4.01], "N10": [1.52, 0.84, 10.6], "N15": [8.75, 9.85, 10.6], "N27": [7.7, 1.47, 8.96], "N29": [6.87, 2.78, 4.1], "N32": [10.27, 0.07, 8.68], "N40": [7.13, 3.33, 10.75], "O45": [6.65, 0.94, 11.39], "O49": [3.01, 9.01, 10.55], "O50": [10.11, 1.63, 4.03], "O53": [9.06, 1.27, 6.72], "O55": [8.59, 0.64, 2.1], "O63": [6.92, 9.29, 1.58], "Si68": [1.82, 7.86, 10.8], "Si75": [8.73, 3.48, 0.54], "Si78": [3.19, 0.34, 0.07], "Si84": [7.76, 2.04, 7.36], "Si85": [0.86, 10.19, 9.45], "Si90": [3.64, 0.28, 8.37], "Si92": [8.06, 1.77, 3.19], "Si94": [6.22, 1.81, 10.01], "Si98": [7.64, -0.02, 1.0], "Si108": [9.68, 8.42, 10.78], "C110": [4.47, 0.85, 9.89]}}]}